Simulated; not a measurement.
{"stack_from_the_bottom_up": "Ru(0001) | RuAl(110), in a second orientation", "subject": "The electrical resistance and the adhesion of a clean, sharp join of two conductors, as at the floor of a via in a chip's wiring.", "series": ["Sharp joins of Ru and RuAl (what changes is their faces or their orientation, and with those the strains of the match)"], "method": {"structure": "Plane-wave PAW r²SCAN in our DFT code, at 0 K, with a smooth cutoff centred on 450 eV and no spin–orbit coupling. The slab has 155 atoms and 98 Å², with vacuum beyond it and a dipole correction. Its crystals share one plane lattice, at which each bulk was relaxed along the normal. Each lead's outer planes keep that bulk's spacing, and the upper ones move as one block. The rest was relaxed with 8 k-points in the plane and 0.2 eV of Gaussian smearing, without spin.", "search": "The learned potentials PET-MAD-XS and PET-MAD proposed forms, in 360 relaxations and short anneals. Those varied each crystal's translation and twin, and the number of each lead's atoms at its face (by whole formula units), which come from or go to its bulk. 2 of 2 independent searches ended within 0.01 J/m² of PET-MAD's lowest. r²SCAN relaxed 3 forms, and the lowest that kept both leads' crystals whole is given. The faces, their terminations and orientation, and the repeat were chosen, and not searched. The interfaces were kept sharp, so mixing and reaction weren't tried.", "resistance": "Landauer transmission at zero bias between two semi-infinite perfect crystals, from plane-wave PAW DFT in our DFT code, in r²SCAN, PBEsol and LAK (the meta-GGA of Lebeda, Aschebrock and Kümmel), all on one structure. The junction's potential comes from a slab of 310 atoms, with about 15 Å or more of each crystal, k-points that span 38 Å or more, a Gaussian smearing of 0.1 eV and no search for lower electronic states. Each crystal's potential comes from a bulk run of its own. The plane waves fade out smoothly around 450 eV in r²SCAN, 360 eV in PBEsol and 570 eV in LAK. The conductance per area, G, is averaged over the electrons' energies at 300 K, with the atoms at rest, and is summed over 58 inequivalent k-points in r²SCAN, on a fixed mesh of 14×8. With G₁ and G₂ the perfect crystals' ballistic conductances, the specific resistance is 1/G − (1/G₁ + 1/G₂)/2, a formula that takes the arriving electrons' directions to be randomised. 1 fΩ m² is 10⁻¹⁵ Ω m².", "adhesion": "The work of adhesion parts two materials. A bare lead is left with a perfect, pure face, for which any atoms come from or go to its bulk. Each half keeps the stack's plane lattice, and was shaken and relaxed by r²SCAN, with no search for reconstructions. The energies are single points with 18 k-points and 0.15 eV of smearing, extrapolated to none, each with a search for lower electronic states, which tries other magnetic orders in r²SCAN only. PBEsol and RPBE use r²SCAN's structures, scaled evenly to their own mean volume of the two leads."}, "checks_and_errors": {"resistance": "This method missed its lab check. On sharp joins of 27 pairs of elemental metals, the main method differed from the resistances measured in cold, mostly sputtered multilayers by a factor of 1.8 on average, with 16 too high, and several off by over threefold. A magnet counted by a quarter of the sum of its two spins' resistances. Without the 4 pairs that mix most in those samples the mean factor was 1.6. Where two pairs' measurements differ by over 75%, it ordered them rightly 83% of the time. Through a layer of h-BN it was many orders of magnitude under the one measurement, whose transferred sheet may not have been in clean contact. We found no usable measurement for a conducting liner, a residue or a compound's join. As a second code, SIESTA with TBtrans repeated 88 of our smaller junctions in PBEsol, on the same structures and by the same formula. Of those, 53 had a liner or residue, and 81 were drawn at random. It gave no result on 2 more. It hadn't finished 2 more. Our DFT code's whole resistance differed from SIESTA's by a median 1.9%, and by at most 17%.", "adhesion": "Works of adhesion missed our lab check, on 12 similar pairs, nearly all with Cu. Clean cells at 0 K differed from the measurements, most of which were made hot, by 99% of their size on average (10 too high).", "our_tests_of_these_stacks": "In 12 stacks, longer leads with refined k-points moved the resistance by under 4%, but by 9% through graphene. In eight, denser k-points moved the work by under 1%. Relaxing 4 Å more of each lead moved the work by up to 3%, and the resistance by up to 4% in six joins and by 5, 9 and 21% through three crystalline films. In 12 joins drawn at random, a search of twice the effort from another seed found a form over 0.01 J/m² lower once, by 0.02 J/m². Another orientation can change both values far more. ", "limits": "A real join is often rough, mixed or contaminated. A small repeat has no widely spaced misfit dislocations, and fixes the crystals' orientation and strain."}, "layers_in_r²SCAN": {"lower Ru": {"crystal": "hcp", "surface_cells": 15, "principal_strains_in_the_plane_percent": [2.0, 0.9], "strain_along_the_normal_percent": -0.8}, "upper RuAl": {"crystal": "CsCl type", "surface_cells": 8, "principal_strains_in_the_plane_percent": [-0.9, -1.9], "strain_along_the_normal_percent": 1.0, "least_angle_between_its_closest_rows_and_those_of_the_crystal_below_deg": 0}, "atoms_added_to_the_lower_and_the_upper_lead's_perfect_face": [0, 0]}, "resistance": {"by_method": {"r²SCAN": {"specific_resistance_fOhm_m2": 1.14, "conductance_per_fOhm_m2": 0.5533, "perfect_crystal's_ballistic_conductance_per_fOhm_m2": {"lower Ru": 1.66, "upper RuAl": 1.35}, "percent_of_channels_reflected": {"lower Ru": 66.8, "upper RuAl": 59.1}, "percent_that_must_reflect_for_want_of_a_channel_at_the_same_wavevector_of_this_cell": {"lower Ru": 19.0, "upper RuAl": 0.0}, "change_in_the_resistance_on_every_other_k_point_percent": 0.7}, "PBEsol": {"specific_resistance_fOhm_m2": 1.07, "conductance_per_fOhm_m2": 0.5733, "perfect_crystal's_ballistic_conductance_per_fOhm_m2": {"lower Ru": 1.66, "upper RuAl": 1.36}, "percent_of_channels_reflected": {"lower Ru": 65.4, "upper RuAl": 57.9}, "percent_that_must_reflect_for_want_of_a_channel_at_the_same_wavevector_of_this_cell": {"lower Ru": 18.0, "upper RuAl": 0.0}, "change_in_the_resistance_on_every_other_k_point_percent": 0.3}, "LAK": {"specific_resistance_fOhm_m2": 1.21, "conductance_per_fOhm_m2": 0.5323, "perfect_crystal's_ballistic_conductance_per_fOhm_m2": {"lower Ru": 1.67, "upper RuAl": 1.34}, "percent_of_channels_reflected": {"lower Ru": 68.2, "upper RuAl": 60.3}, "percent_that_must_reflect_for_want_of_a_channel_at_the_same_wavevector_of_this_cell": {"lower Ru": 20.0, "upper RuAl": 0.0}, "change_in_the_resistance_on_every_other_k_point_percent": 1.0}}, "range_across_methods_as_percent_of_their_mean": 11.6, "what_it_adds_to_a_via_of_10_by_10_nm_in_r²SCAN_ohm": 11.4, "specific_resistance_if_the_join_scattered_every_electron_at_random_from_r²SCAN's_leads_fOhm_m2": 0.67}, "adhesion": {"lower Ru | upper RuAl": {"work_of_adhesion_J_m2": {"r²SCAN": 4.7, "PBEsol": 4.97, "RPBE": 3.95}, "work_functions_of_the_parted_faces_in_r²SCAN_eV": {"lower half": 4.89, "upper half": 4.81}}}, "with_copper_for_comparison": {"Cu(111) | Ru(0001)": {"specific_resistance_fOhm_m2": {"r²SCAN": 1.05, "PBEsol": 1.06, "LAK": 1.04}, "work_of_adhesion_J_m2": {"r²SCAN": 3.33, "PBEsol": 3.56, "RPBE": 2.57}}, "Cu(111) | RuAl(110)": {"specific_resistance_fOhm_m2": {"r²SCAN": 1.05, "PBEsol": 1.0, "LDA": 0.997}, "work_of_adhesion_J_m2": {"r²SCAN": 3.15, "PBEsol": 3.33, "RPBE": 2.43}, "notes": ["r²SCAN's resistance is with spin, and with moments of up to 0.3 μB at or near the join. Without spin the same structure has 1.02 fΩ m² (4% less). PBEsol and LDA lost those moments, which may be an artefact of r²SCAN, so the value without spin is the one to compare across methods."]}}, "bonds_and_charges_in_r²SCAN": {"lower Ru | upper RuAl": {"spacing_of_the_two_first_layers_A": 2.23, "their_ranges_of_heights_A": [0.15, 0.13], "pairs_of_the_two_materials": {"Ru-Al": {"shortest_A": 2.62, "within_3.19_A": {"per_nm2": 22.5, "mean_A": 2.77}}, "Ru-Ru": {"shortest_A": 2.55, "within_3.48_A": {"per_nm2": 27.6, "mean_A": 2.79}}}, "atoms_at_the_interface": {"lower Ru": {"Ru": {"atoms": 15, "mean_bader_charge_e": -0.21, "mean_hirshfeld_moment_muB": 0.0}}, "upper RuAl": {"Ru": {"atoms": 8, "mean_bader_charge_e": -1.59, "mean_hirshfeld_moment_muB": 0.01}, "Al": {"atoms": 8, "mean_bader_charge_e": 2.1, "mean_hirshfeld_moment_muB": 0.0}}}}, "the leads' deeper relaxed planes": {"lower Ru": {"Ru": {"atoms": 30, "mean_bader_charge_e": 0.01, "mean_hirshfeld_moment_muB": 0.0}}, "upper RuAl": {"Ru": {"atoms": 16, "mean_bader_charge_e": -2.22, "mean_hirshfeld_moment_muB": -0.02}, "Al": {"atoms": 16, "mean_bader_charge_e": 2.14, "mean_hirshfeld_moment_muB": 0.0}}}, "net_bader_charge_e_per_nm2": {"lower Ru": -3.0, "upper RuAl": 3.0}}, "notes": ["r²SCAN found moments of up to 0.3 μB in the stack and 0.4 μB in the upper half, counting the slab's far faces. The other methods' single points lost them, so those moments may be an artefact of r²SCAN."], "structure": {"about": "The relaxed slab. Its first 30 atoms and its next 32 are perfect crystal, which the lower and the upper lead continue.", "cell_A": [[7.2308, 0.0, 0.0], [2.4954, 13.5278, 0.0], [0.0, 0.0, 33.0]], "atoms_A": [["Ru", -0.001, 0.002, 8.614], ["Ru", 2.576, 0.903, 8.614], ["Ru", 5.153, 1.805, 8.614], ["Ru", 0.499, 2.707, 8.614], ["Ru", 3.075, 3.609, 8.614], ["Ru", 5.652, 4.511, 8.614], ["Ru", 0.998, 5.413, 8.614], ["Ru", 3.574, 6.315, 8.614], ["Ru", 6.151, 7.216, 8.614], ["Ru", 1.497, 8.118, 8.614], ["Ru", 4.073, 9.02, 8.614], ["Ru", 6.65, 9.922, 8.614], ["Ru", 1.996, 10.824, 8.614], ["Ru", 4.572, 11.726, 8.614], ["Ru", 7.149, 12.628, 8.614], ["Ru", 8.702, 12.324, 6.5], ["Ru", 4.047, 13.226, 6.5], ["Ru", 4.129, 0.6, 6.5], ["Ru", 6.705, 1.501, 6.5], ["Ru", 2.051, 2.403, 6.5], ["Ru", 4.628, 3.305, 6.5], ["Ru", 7.204, 4.207, 6.5], ["Ru", 2.55, 5.109, 6.5], ["Ru", 5.127, 6.011, 6.5], ["Ru", 7.703, 6.913, 6.5], ["Ru", 3.049, 7.814, 6.5], ["Ru", 5.626, 8.716, 6.5], ["Ru", 8.202, 9.618, 6.5], ["Ru", 3.548, 10.52, 6.5], ["Ru", 6.125, 11.422, 6.5], ["Ru", 5.071, 11.019, 23.563], ["Ru", 5.008, 0.874, 23.563], ["Ru", 7.439, 4.256, 23.563], ["Ru", 2.64, 7.638, 23.563], ["Ru", 7.471, 9.329, 23.563], ["Ru", 2.672, 12.71, 23.563], ["Ru", 2.608, 2.565, 23.563], ["Ru", 5.04, 5.947, 23.563], ["Al", 7.487, 11.865, 23.563], ["Al", 7.423, 1.719, 23.563], ["Al", 2.624, 5.101, 23.563], ["Al", 5.055, 8.483, 23.563], ["Al", 2.656, 10.174, 23.563], ["Al", 2.592, 0.028, 23.563], ["Al", 5.024, 3.41, 23.563], ["Al", 7.455, 6.792, 23.563], ["Ru", 6.287, 12.71, 25.695], ["Ru", 6.223, 2.565, 25.695], ["Ru", 1.424, 5.947, 25.695], ["Ru", 3.856, 9.329, 25.695], ["Ru", 8.687, 11.019, 25.695], ["Ru", 1.392, 0.874, 25.695], ["Ru", 3.824, 4.256, 25.695], ["Ru", 6.255, 7.638, 25.695], ["Al", 6.207, 0.028, 25.695], ["Al", 1.408, 3.41, 25.695], ["Al", 3.84, 6.792, 25.695], ["Al", 6.271, 10.174, 25.695], ["Al", 3.872, 11.865, 25.695], ["Al", 3.808, 1.719, 25.695], ["Al", 6.239, 5.101, 25.695], ["Al", 8.671, 8.483, 25.695], ["Ru", 8.636, 12.34, 14.901], ["Ru", 4.15, 13.247, 14.922], ["Ru", 4.158, 0.586, 14.862], ["Ru", 6.877, 1.5, 14.986], ["Ru", 2.126, 2.363, 14.945], ["Ru", 4.774, 3.293, 14.962], ["Ru", 7.248, 4.18, 14.997], ["Ru", 2.612, 5.126, 14.937], ["Ru", 5.106, 5.982, 15.001], ["Ru", 7.676, 6.961, 14.943], ["Ru", 2.974, 7.8, 14.967], ["Ru", 5.54, 8.781, 14.964], ["Ru", 8.11, 9.632, 14.905], ["Ru", 3.45, 10.562, 14.955], ["Ru", 6.083, 11.44, 14.852], ["Ru", 2.509, 13.513, 12.845], ["Ru", 2.602, 0.909, 12.832], ["Ru", 5.194, 1.807, 12.833], ["Ru", 0.535, 2.706, 12.871], ["Ru", 3.102, 3.614, 12.841], ["Ru", 5.679, 4.505, 12.882], ["Ru", 0.994, 5.42, 12.849], ["Ru", 3.575, 6.307, 12.878], ["Ru", 6.12, 7.221, 12.852], ["Ru", 8.698, 8.102, 12.86], ["Ru", 4.032, 9.019, 12.848], ["Ru", 6.607, 9.887, 12.826], ["Ru", 9.2, 10.818, 12.834], ["Ru", 4.538, 11.688, 12.827], ["Ru", 7.15, 12.621, 12.81], ["Ru", 8.704, 12.319, 10.718], ["Ru", 4.047, 13.222, 10.728], ["Ru", 4.141, 0.602, 10.72], ["Ru", 6.718, 1.502, 10.744], ["Ru", 2.062, 2.407, 10.73], ["Ru", 4.637, 3.311, 10.746], ["Ru", 7.212, 4.203, 10.733], ["Ru", 2.551, 5.115, 10.746], ["Ru", 5.125, 6.003, 10.728], ["Ru", 7.692, 6.913, 10.742], ["Ru", 3.038, 7.805, 10.721], ["Ru", 5.606, 8.706, 10.732], ["Ru", 8.19, 9.609, 10.714], ["Ru", 3.532, 10.509, 10.723], ["Ru", 6.112, 11.412, 10.713], ["Ru", 1.428, 5.938, 17.107], ["Ru", 3.962, 9.288, 17.123], ["Ru", 6.284, 12.728, 17.103], ["Ru", 6.12, 2.603, 17.158], ["Ru", 3.768, 4.27, 17.122], ["Ru", 6.314, 7.61, 17.117], ["Ru", 8.801, 10.983, 17.109], ["Ru", 1.281, 0.921, 17.163], ["Al", 3.872, 6.777, 17.209], ["Al", 6.363, 10.168, 17.187], ["Al", 6.163, 0.045, 17.23], ["Al", 1.336, 3.43, 17.208], ["Al", 6.216, 5.106, 17.217], ["Al", 8.748, 8.459, 17.188], ["Al", 3.915, 11.873, 17.221], ["Al", 3.713, 1.742, 17.199], ["Ru", 2.654, 7.629, 19.288], ["Ru", 5.094, 11.01, 19.283], ["Ru", 4.99, 0.889, 19.294], ["Ru", 7.421, 4.261, 19.3], ["Ru", 5.036, 5.945, 19.298], ["Ru", 7.498, 9.319, 19.275], ["Ru", 2.677, 12.713, 19.298], ["Ru", 2.581, 2.574, 19.295], ["Al", 5.085, 8.473, 19.338], ["Al", 7.503, 11.864, 19.29], ["Al", 7.392, 1.73, 19.352], ["Al", 2.612, 5.103, 19.341], ["Al", 7.467, 6.786, 19.339], ["Al", 2.688, 10.167, 19.322], ["Al", 2.587, 0.028, 19.308], ["Al", 4.991, 3.423, 19.354], ["Ru", 3.865, 9.33, 21.446], ["Ru", 6.289, 12.707, 21.436], ["Ru", 6.213, 2.563, 21.457], ["Ru", 1.423, 5.946, 21.452], ["Ru", 6.263, 7.638, 21.45], ["Ru", 8.692, 11.022, 21.437], ["Ru", 1.388, 0.868, 21.448], ["Ru", 3.814, 4.255, 21.456], ["Al", 6.284, 10.171, 21.43], ["Al", 6.201, 0.029, 21.435], ["Al", 1.397, 3.409, 21.44], ["Al", 3.843, 6.793, 21.439], ["Al", 8.681, 8.483, 21.434], ["Al", 3.879, 11.861, 21.433], ["Al", 3.795, 1.72, 21.437], ["Al", 6.234, 5.101, 21.441]]}, "run_times": ["r²SCAN relaxation of a bulk crystal, in our DFT code (2 atoms): 7 s on 8 vCPUs (AMD EPYC).", "r²SCAN relaxation of a bulk crystal, in our DFT code (2 atoms): 8 s on 16 vCPUs (AMD EPYC).", "r²SCAN relaxation of the bulk crystals on their common plane lattice, in our DFT code (2 atoms): 35 s on 16 vCPUs (AMD EPYC).", "search for the stack's forms with the learned potentials PET-MAD-XS and PET-MAD, 2 runs (155 atoms): 398 to 536 s each on 16 vCPUs (AMD EPYC).", "r²SCAN relaxation of the stack, in our DFT code, 3 runs (155 atoms): 207 to 1,553 s each on 32 vCPUs (AMD EPYC, Intel Xeon).", "r²SCAN single point, in our DFT code (155 atoms): 102 s on one H100.", "r²SCAN relaxation of one of the parted halves, in our DFT code, 2 runs (75 to 80 atoms): 77 to 118 s each on 16 vCPUs (AMD EPYC).", "r²SCAN single point, in our DFT code, 2 runs (75 to 80 atoms): 982 to 2,286 s each on 16 vCPUs (Intel Xeon).", "PBEsol relaxation of a bulk crystal, in our DFT code (2 atoms): 10 s on 8 vCPUs (AMD EPYC).", "PBEsol relaxation of a bulk crystal, in our DFT code (2 atoms): 9 s on 16 vCPUs (AMD EPYC).", "PBEsol single point, in our DFT code (75 atoms): 1,206 s on 16 vCPUs (Intel Xeon).", "RPBE relaxation of a bulk crystal, in our DFT code (2 atoms): 7 s on 8 vCPUs (AMD EPYC).", "RPBE relaxation of a bulk crystal, in our DFT code (2 atoms): 11 s on 16 vCPUs (AMD EPYC).", "RPBE single point, in our DFT code (75 atoms): 1,027 s on 16 vCPUs (Intel Xeon).", "PBEsol single point, in our DFT code (80 atoms): 228 s on 32 vCPUs (Intel Xeon).", "RPBE single point, in our DFT code (80 atoms): 184 s on 32 vCPUs (Intel Xeon).", "PBEsol single point, in our DFT code (155 atoms): 26 s on one H100.", "RPBE single point, in our DFT code (155 atoms): 25 s on one H100.", "r²SCAN transmission in our DFT code (310 atoms): 198 s on one H100.", "PBEsol transmission in our DFT code (310 atoms): 151 s on one H100.", "LAK transmission in our DFT code (310 atoms): 264 s on one H100."]}